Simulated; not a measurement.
{"material": "amorphous Nb₇₆Ti₂₄ oxide", "nominal_atomic_percent": {"Nb": 22.49, "O": 70.41, "Ti": 7.1}, "how_its_cells_were_made": "The learned potential PET-MAD-S 1.6 cooled 6 melts of about 98 atoms (starting temperature 3100 to 3600 K) at 68 to 79 K/ps, with its pressure corrected to DFT's, to 45% of their starting temperature, and then to 300 K in a few ps. VASP, in r²SCAN+rVV10 without spin, then relaxed each glass's atoms and volume at 0 K. Springs kept the hot anions from pairing. So fast a quench leaves more disorder than a real glass has, and the composition may really crystallise or unmix.", "cell": "Number 3 of 6. One cell's values scatter about the glass's.", "atoms_in_the_cell": {"Nb": 22, "O": 69, "Ti": 7}, "structure": {"method": "A learned potential's quench, last relaxed in r²SCAN+rVV10 by our DFT code.", "cubic_cell_side_angstrom": 11.193, "positions_angstrom": {"Nb": [[1.93, 9.16, 1.26], [2.81, 2.67, 10.32], [8.78, 6.61, 7.12], [5.47, 4.83, 10.75], [8.28, 10.74, 3.59], [3.94, 7.23, 5.07], [9.09, 7.27, 3.43], [5.7, 1.09, 11.06], [10.01, 11.03, 0.61], [2.82, 1.24, 4.93], [2.77, 7.19, 8.78], [3.92, 10.21, 9.59], [3.06, 4.08, 6.87], [10.08, 10.65, 6.12], [6.31, 3.93, 6.27], [7.11, 2.93, 2.67], [10.59, 9.16, 8.74], [2.36, 5.9, 1.04], [5.52, 7.44, 2.16], [10.93, 1.99, 3.47], [8.47, 2.67, 10.22], [10.16, 4.85, 1.64]], "O": [[5.3, 7.54, 6.39], [10.22, 0.25, 4.3], [1.57, 1.62, 9.3], [8.47, 4.1, 2.71], [7.02, 1.49, 9.75], [2.08, 6.51, 10.28], [1.41, 0.17, 5.97], [7.21, 7.27, 3.06], [3.73, 0.77, 10.46], [0.31, 3.13, 7.45], [4.88, 3.23, 7.19], [4.78, 6.12, 3.48], [2.94, 8.7, 5.96], [9.15, 3.12, 8.66], [0.56, 10.44, 1.23], [3.03, 10.02, 2.43], [0.52, 10.67, 8.23], [2.82, 6.1, 7.3], [4.31, 5.12, 5.59], [9.65, 1.08, 10.51], [3.52, 4.72, 0.12], [1.86, 2.7, 0.55], [4.89, 2.84, 10.63], [7.19, 2.16, 0.93], [5.01, 5.78, 9.2], [10.2, 1.13, 6.99], [6.18, 3.7, 4.36], [9.29, 6.5, 1.62], [6.91, 5.56, 7.1], [5.24, 0.59, 1.7], [4.61, 8.47, 3.79], [0.14, 3.79, 2.88], [7.79, 1.41, 3.57], [10.2, 1.41, 1.89], [7.74, 2.89, 6.51], [3.57, 7.35, 1.35], [5.96, 6.21, 0.73], [3.62, 2.86, 4.44], [0.55, 5.32, 0.79], [1.15, 7.59, 1.7], [9.5, 9.0, 3.29], [10.18, 9.5, 10.52], [7.13, 4.21, 10.28], [5.35, 3.76, 2.07], [10.12, 2.82, 4.97], [5.52, 9.15, 1.51], [9.54, 4.99, 6.78], [10.63, 6.05, 3.73], [7.48, 7.64, 8.31], [10.14, 7.33, 8.21], [8.5, 10.6, 1.56], [2.57, 2.12, 6.72], [3.26, 10.6, 7.94], [4.16, 0.1, 4.48], [2.17, 6.74, 4.49], [2.58, 4.89, 2.73], [1.6, 4.37, 5.53], [2.62, 9.32, 10.65], [0.05, 9.16, 6.17], [6.57, 10.21, 3.63], [8.39, 10.22, 5.45], [9.53, 3.78, 0.28], [1.42, 8.38, 8.31], [8.75, 7.28, 5.42], [1.51, 1.38, 3.58], [9.22, 9.92, 7.84], [5.68, 10.52, 10.2], [4.41, 8.26, 8.91], [2.77, 3.94, 8.71]], "Ti": [[5.86, 7.07, 8.03], [4.85, 10.39, 2.85], [9.81, 3.1, 6.77], [4.4, 4.3, 3.53], [1.8, 9.7, 6.83], [1.16, 5.3, 4.08], [0.94, 1.42, 7.64]]}}, "density": {"method": "The volume that VASP's r²SCAN+rVV10 gave after the learned potential's quench.", "known_error": "It was 4% from the measured density (root mean square) in 45 oxide glasses and dense films.", "g_per_cm3": 4.12}, "thermal_conductivity": {"method": "Calculated by the harmonic theory of Allen and Feldman, in r²SCAN+rVV10 without spin, by our plane-wave PAW DFT code. That relaxed the cell's atoms again at its volume, to 0.003 eV/Å, and found its force constants by perturbation theory, at 500 eV and Γ. They were interpolated to 4×4×4 wavevectors, with the long-ranged forces of the Born charges. A mode's diffusivity sums its couplings to the others by the heat flux, and we gave that sum's delta function a Gaussian's standard deviation of 1.1 meV, which is four spacings of the lower half of the modes. The modes have Bose–Einstein statistics, and the structure is frozen at every temperature. Anharmonicity, the long free paths of sound waves, any electrons' heat and a film's interfaces are left out.", "known_error": "It usually reads low, and it failed its check on films. For about 55 bulk oxide glasses at room temperature, it gave a median 0.8 of the measured value, and 0.65 to 1.1 for eight in ten. About a quarter of those were measured as diffusivities, which we multiplied by our own heat capacities. For 19 oxide and nitride films the median was 0.8 too, but that range was 0.5 to 1.6, and it predicted the changes between one laboratory's films no better than assuming none. In–Zn and In–Ga–Zn oxides read 0.45 to 0.75, and no oxide of Hf or Zr could be checked. Other temperatures are nearly unchecked, and the cold values can be much lower still, as Si₃N₄'s was at 100 K.", "at_300_k_w_per_m_k": 0.819, "along_x_y_and_z_at_300_k_w_per_m_k": [0.848, 0.869, 0.739], "by_temperature_w_per_m_k": {"100 K": 0.415, "150 K": 0.574, "200 K": 0.683, "250 K": 0.762, "300 K": 0.819, "400 K": 0.893, "500 K": 0.935, "600 K": 0.962}}, "dielectric_response": {"method": "Perturbation theory in r²SCAN+rVV10 by our DFT code, on a shifted 2×2×2 mesh, with the ions' part from the harmonic modes at Γ. One soft mode can dominate that part in a cell.", "known_error": "These weren't themselves checked against measurements. In 356 oxide cells both constants were a median 2% above those of a method in VASP, whose static constant erred by about 25% against measured oxides. That one was 1.6 to 1.8 times too high for five of nine films with much La or Zr, and only 0.4 to 0.6 of the four highest measured constants, those of Nb₂O₅, SrTa₂O₆, LaLuO₃ and a bismuth borate.", "electronic_dielectric_constant": 4.61, "static_dielectric_constant": 23.8, "mean_born_charges_e": {"Nb": 6.22, "O": -2.55, "Ti": 5.53}}, "run_times": ["r²SCAN+rVV10 relaxation, perturbation theory with a field and Allen–Feldman sums in our DFT code (98 atoms): 538 s on 16 vCPUs (AMD EPYC)."]}